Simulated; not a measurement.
{"property": "binding energies and charge levels of a defect pair", "host": "α-quartz SiO₂", "formula": "SiO2", "space_group": "P3_221", "defect": "B on a site of Si next to F on a site of O", "symbol": "B_Si–F_O", "method": "The defects' values and the gaps are calculated by DFT, and not measured. The main ones are the hybrid HSE06's, with PBE0's and r²SCAN's beside them where those were obtained. The program is the DFT code, a plane-wave PAW code, at 420 eV, with one mean-value k-point in each supercell. In every functional the cell is held at r²SCAN's lattice, and the host's sites and the distances between them are r²SCAN's. At each charge r²SCAN relaxed many starts in the small cell (sites, bonds made or broken, spins and random moves), and the best of those in the main cell. HSE06 then relaxed the best few at the charges that might be stable, with further starts where a carrier might settle on one atom. PBE0, whose gap is wider, relaxed HSE06's lowest states again. Charged cells have Kumagai and Oba's correction (Phys. Rev. B 89, 195205), by our own code, with the static permittivity. Band edges are the perfect crystal's in the same functional, a hybrid's from a coarse mesh plus r²SCAN's change to a fine one, and they aren't shifted to the measured gap. As a check of the size, r²SCAN's lowest structures were relaxed again in the large cell. There is no spin–orbit coupling, dispersion term or vibrational energy. Each run's spin is collinear and fixed. Open shells with no net spin were tried only on dangling bonds in a covalent crystal, or where some moments had turned over by themselves. Holes on separate anions were mostly tried only with parallel spins, so their net spin is undecided.", "known_error": "Against 60 measured levels of pairs, most of them in Si and none a deep one in an oxide, this method's HSE06 missed by 0.09 eV on average and by at most 0.42, so close levels or spins may be in the wrong order, and 14 of the 60 came out metastable or at or beyond a band's edge. Against 18 measured binding energies HSE06 missed by 0.21 eV on average and by at most 0.74, nearly always binding too strongly. Other functionals' values weren't checked against measurements. Levels in wide-gap oxides and nitrides are probably less sure, since they move with the share of exact exchange. The large cell moved about 95% of r²SCAN's levels and bindings by 0.09 eV or less, though it tends to move a layered host's further. Searching 61 defects again, with three times the random moves, found a lower state in HSE06 for 5 of them, by 0.2 to 0.5 eV, and at 7 of 183 stable charges.", "definitions": "The two parts are nearest neighbours of their kinds of site, except where an atom has left its site and joins them, and an interstitial lies beside its partner or on an atom beside it. A binding energy is the separate parts' energy less the pair's, so it's positive where they attract. At a fixed charge the parts share it in the cheapest way that their counted states allow, which may leave a hole (h⁺) or an electron (e⁻) to the crystal. At a given Fermi level each has its own stable charge, and electrons come and go at that level. A neutral defect is the lowest of its neutral state and its charged ones with their carriers given to the crystal, at the band's edge or self-trapped. Each charge has the lowest sites, shape and spin that were found for it, so a level may join states on unlike sites. Levels are thermodynamic. Stable charges, structures and unlabelled values are HSE06's. A level at or just beyond an edge is of a localised state, and may lie inside the real gap, above all where HSE06's is too narrow. Another functional's values are for the same charges, from its own valence band, and may lie outside its own gap. They're left out where no such state was obtained in it, or its lowest isn't counted. A state isn't counted if a carrier has over 30% of its weight spread on the far half of the atoms, so shallow, hydrogen-like levels are missing, and such a donor or acceptor shows as charged across the gap. Nor is one in which the host breaks down at an extreme charge, by joining its anions with more holes than the parts bring or by further atoms leaving their sites, though most that have a milder charge's shape do count, as do most pairs with v_O at +2. Such states weren't searched in full. A state's energy is its cell's less the perfect cell's, with its electrons exchanged at the valence band's top and no reservoir for its atoms. Its nearest atoms are in Å from its middle. An atom's moment is the spin in its share of the cell, which can be a neighbour's dangling bond's. A small v is a vacancy.", "notes_with_values_in_HSE06_unless_they_name_another_method": ["Some of these results are doubtful; see the notes after them."], "band_gap_eV": {"HSE06": 7.78, "PBE0": 8.55, "r2SCAN": 6.6}, "binding_energies": {"at_fixed_charge": [{"reaction": "B_Si(-1) + F_O(+1) → B_Si–F_O(0)", "binding_eV": {"HSE06": 3.21, "PBE0": 3.21, "r2SCAN": 3.22, "r2SCAN_in_the_large_cell": 3.2}}, {"reaction": "B_Si(-1) + F_O(-1) → B_Si–F_O(-2)", "binding_eV": {"HSE06": -0.91, "PBE0": -0.91, "r2SCAN": -0.92}}], "by_fermi_level_in_HSE06": [{"fermi_level": "the valence band's top", "reaction": "B_Si(+1) + F_O(+1) + 2 e⁻ → B_Si–F_O(0)", "doubt": "Undecided, since in HSE06 it would move by -0.7 eV with the rearranged states that aren't counted.", "binding_eV": {"HSE06": 1.06}}, {"fermi_level": "mid-gap", "reaction": "B_Si(-1) + F_O(+1) → B_Si–F_O(0)", "binding_eV": {"HSE06": 3.21}}, {"fermi_level": "the conduction band's bottom", "reaction": "B_Si(-1) + F_O(-1) → B_Si–F_O(-2)", "binding_eV": {"HSE06": -0.91}}], "between_neutral_defects_in_HSE06": {"binding_eV": {"HSE06": 6.77}, "with_their_carriers_in_the_crystal": []}, "further_apart_in_r2SCAN": {"charge": 0, "about": "Some pairings beyond nearest neighbours, on the nearest pair's kinds of site, each relaxed once at its spin, with no search. A negative energy means that it's bound more strongly.", "pairings": [{"sites_apart_Å": 3.53, "energy_above_the_nearest_pair_eV": {"r2SCAN": 2.21}}, {"sites_apart_Å": 3.53, "energy_above_the_nearest_pair_eV": {"r2SCAN": 2.23}}, {"sites_apart_Å": 3.62, "energy_above_the_nearest_pair_eV": {"r2SCAN": 2.43}}]}}, "stable_charges_in_HSE06": [0, -2], "charge_transition_levels": [{"transition": "(0/-2)", "above_valence_band_eV": {"HSE06": 7.24, "PBE0": 7.64, "r2SCAN": 6.38}, "below_conduction_band_in_HSE06_eV": 0.54}], "levels_of_metastable_charges_between": [{"transition": "(-1/-2)", "above_valence_band_eV": {"HSE06": 6.12, "r2SCAN": 5.33}, "below_conduction_band_in_HSE06_eV": 1.66}], "parts_alone": {"B_Si": {"stable_charges_in_HSE06": [1, 0, -1], "charge_transition_levels": [{"transition": "(+1/0)", "above_valence_band_eV": {"HSE06": 0.26, "PBE0": 0.63, "r2SCAN": -0.12, "r2SCAN_in_the_large_cell": -0.11}, "below_conduction_band_in_HSE06_eV": 7.52}, {"transition": "(0/-1)", "above_valence_band_eV": {"HSE06": 1.89, "PBE0": 2.29, "r2SCAN": 1.17, "r2SCAN_in_the_large_cell": 1.18}, "below_conduction_band_in_HSE06_eV": 5.89}]}, "F_O": {"stable_charges_in_HSE06": [1, -1], "charge_transition_levels": [{"transition": "(+1/-1)", "above_valence_band_eV": {"HSE06": 5.18, "PBE0": 5.58, "r2SCAN": 4.31, "r2SCAN_in_the_large_cell": 4.31}, "below_conduction_band_in_HSE06_eV": 2.6}], "levels_of_metastable_charges_between": [{"transition": "(+1/0)", "above_valence_band_eV": {"HSE06": 5.45, "PBE0": 5.85, "r2SCAN": 4.51, "r2SCAN_in_the_large_cell": 4.53}, "below_conduction_band_in_HSE06_eV": 2.33}, {"transition": "(0/-1)", "above_valence_band_eV": {"HSE06": 4.91, "PBE0": 5.3, "r2SCAN": 4.1, "r2SCAN_in_the_large_cell": 4.08}, "below_conduction_band_in_HSE06_eV": 2.88}]}}, "states": [{"method": "HSE06", "charge": 1, "stable_for_fermi_levels_eV": null, "net_spin_μB": 1, "structure": "One F lies on a 2-fold site of O, with 1 Si at 1.59 Å. One B lies 0.60 Å from a 4-fold site of Si, with 3 O at 1.32 to 1.37 Å. Those two atoms are 2.44 Å apart. Its largest moments, in μB, are 0.40 on O and 0.38 on O.", "energy_eV": {"HSE06": 240.674}, "of_which_Kumagai_Oba_correction_eV": 0.279}, {"method": "HSE06", "charge": 0, "stable_for_fermi_levels_eV": [0.0, 7.24], "net_spin_μB": 0, "structure": "One F lies on a 2-fold site of O, with 1 Si at 1.58 Å. One B lies 0.63 Å from a 4-fold site of Si, with 3 O at 1.36 to 1.37 Å. Those two atoms are 2.50 Å apart.", "energy_eV": {"HSE06": 240.549}, "of_which_Kumagai_Oba_correction_eV": 0, "nearest_atoms": ["F 0.01 0.90 0.87", "B -0.01 -0.90 -0.87", "O -0.41 -1.77 0.09", "O 1.33 -0.78 -1.12", "O -0.89 -0.17 -1.62", "Si 1.06 1.94 1.42"], "next_state_found": {"method": "HSE06", "higher_by_eV": {"HSE06": 0.13}, "net_spin_μB": 0, "structure": "One B lies 0.65 Å from a 4-fold site of Si, with 3 O at 1.36 to 1.37 Å. One F lies on a 2-fold site of O, with 1 Si at 1.58 Å. Those two atoms are 2.47 Å apart."}}, {"method": "HSE06", "charge": -1, "stable_for_fermi_levels_eV": null, "net_spin_μB": 1, "structure": "One F lies 0.77 Å from a 2-fold site of O, with 1 B at 1.47 Å, 1 Si at 2.12 Å and 4 O at 2.31 to 2.65 Å. One B lies 0.38 Å from a 4-fold site of Si, with 3 O at 1.43 to 1.45 Å and 1 F at 1.47 Å. Those two atoms are 1.47 Å apart. Its largest moments, in μB, are 0.62 on Si and 0.11 on F.", "energy_eV": {"HSE06": 248.91}, "of_which_Kumagai_Oba_correction_eV": 0.405}, {"method": "HSE06", "charge": -2, "stable_for_fermi_levels_eV": [7.24, 7.78], "net_spin_μB": 0, "structure": "One F lies between the sites, with 1 Si at 1.66 Å. One B lies on a 4-fold site of Si, with 4 O at 1.45 to 1.48 Å. A 2-fold site of O is empty, 1.44 Å from the F and 3.83 Å from the B. Those two atoms are 2.79 Å apart. Of the host's other atoms, these have drawn together: Si–Si from 3.06 to 2.43 Å.", "energy_eV": {"HSE06": 255.029}, "of_which_Kumagai_Oba_correction_eV": 1.48, "nearest_atoms": ["F 0.54 0.52 0.02", "B -1.61 -0.75 1.26", "Si 1.17 -0.54 -2.35", "Si 1.80 1.22 -0.80", "O -0.43 -0.55 2.07", "O -1.41 -1.64 0.12", "O -2.61 -1.36 2.13", "O -2.11 0.56 0.77", "O 0.59 -1.90 -1.63"], "next_state_found": {"method": "HSE06", "higher_by_eV": {"HSE06": 0.49}, "net_spin_μB": 0, "structure": "One F lies between the sites, with 1 Si at 1.71 Å. One B lies 0.34 Å from a 4-fold site of Si, with 3 O at 1.45 to 1.48 Å and 1 Si at 2.26 Å. A 2-fold site of O is empty, 1.87 Å from the F and 1.35 Å from the B. Those two atoms are 2.91 Å apart."}}], "search": {"charges_tried": [-4, -3, -2, -1, 0, 1, 2], "r2SCAN_relaxations_in_the_small_cell": 406, "r2SCAN_relaxations_in_the_main_cell": 39, "HSE06_relaxations": 20}, "host_crystal": {"lattice": "relaxed in r²SCAN", "primitive_cell_Å": ["4.9208 0.0000 0.0000", "-2.4604 4.2615 0.0000", "0.0000 0.0000 5.4165"], "atoms_Å": ["Si 2.3079 0.0000 3.6110", "Si -1.1539 1.9987 1.8055", "Si 1.3064 2.2628 0.0000", "O -1.0889 3.1153 2.9720", "O 0.3069 1.7608 1.1665", "O 0.7820 3.6469 4.7775", "O 3.2424 0.6146 2.4444", "O 1.3715 1.1462 4.2499", "O 2.7673 2.5007 0.6389"], "static_permittivity_in_r2SCAN_xx_yy_zz": [4.4, 4.4, 4.6], "supercells": {"small": {"atoms": 72, "nearest_image_Å": 10.1}, "main": {"atoms": 144, "nearest_image_Å": 13, "matrix": [[-2, 1, 0], [-2, -3, 0], [2, 1, 2]], "k_point": [0.23, -0.23, -0.25]}, "large": {"atoms": 288, "nearest_image_Å": 16.9}}}, "notes_on_the_results": {"notes_with_values_in_HSE06_unless_they_name_another_method": ["B_Si–F_O(-2) has rearranged so that its parts' sites are 3.62 Å apart, against 1.61 Å for the nearest such sites, so its binding and levels aren't those of a plain pair on nearest sites. One on neighbouring sites was 0.49 eV higher.", "B_Si(+2) has a state in which atoms of the host have joined or left their sites to take the further holes, which isn't counted. It would lie under the less positive charges for a Fermi level below 0.50 eV.", "F_O(0) has more of the host's atoms off their sites than at +1, so its further carriers may be held by the rearranged host as much as by the defect."]}, "run_times": ["search of many r²SCAN relaxations, four at a time, in the small cell, 10 runs (72 atoms): 511 to 1,224 s each on 16 vCPUs (AMD EPYC).", "r²SCAN relaxation, in the main cell, 43 runs: 29 to 259 s each on 8 vCPUs (AMD EPYC).", "HSE06 band edges, in the primitive cell (9 atoms): 14 s on 32 vCPUs (AMD EPYC).", "r²SCAN band edges, in the primitive cell, 2 runs (9 atoms): 5 to 16 s each on 32 vCPUs (AMD EPYC).", "HSE06 relaxation, in the main cell, 21 runs: 5 to 20 s each on one H100.", "r²SCAN relaxation, in the large cell: 27 s on 32 vCPUs (AMD EPYC).", "r²SCAN relaxation, in the large cell, 2 runs: 6 to 8 s each on one H100.", "PBE0 relaxation, in the main cell, 4 runs: 5 to 11 s each on one H100.", "PBE0 band edges, in the primitive cell (9 atoms): 12 s on 32 vCPUs (AMD EPYC)."]}